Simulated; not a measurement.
{"formula": "TlMnNpSe3", "space_group": "P2_1/m", "property": "refractive index and optical absorption", "method": {"name": "r²SCAN+rVV10 by independent particles, moved to HSE06's gap, without excitons, local fields, phonons or spin–orbit coupling", "program": "dft", "known_error": "We have no test on magnets, and in our tests on 54 other crystals with direct gaps over 1.2 eV, it missed the refractive index measured below the gap by 3% on average."}, "notes": ["In a magnet one shift for all transitions is crude, and those within an ion's own shell, which colour many such crystals, are missing. With Tl and Np, spin–orbit coupling could lower the edge by anything from almost nothing to about 1.2 eV, and no value from this spectrum is corrected for that. If p, d or f levels of Tl and Np form a band edge, spin–orbit coupling mixes them, which can brighten a weak or forbidden transition, though not one that parity forbids. r²SCAN+rVV10 misplaces the f levels of Np, so the transitions from or to them are unreliable.", "Spin–orbit coupling, which is left out, splits a partly filled f shell, and may change the gap and this spectrum markedly.", "The onsets share the error of HSE06's gap. We have no test on such magnets, and in our tests on four magnetic dioxides of actinides HSE06 missed the measured gap by 0.3 eV on average.", "The remaining notes are on the crystal's structure and ground state.", "A partly filled 5f shell has several states in r²SCAN, and a calculation can end in one that is up to 0.1 eV per atom above the lowest, with another gap and another ranking of the magnetic orders.", "The ground state's moments on neptunium are the spins alone, without the orbital moments that spin–orbit coupling brings. The real moments on neptunium, and their order, may be quite different, or they may vanish.", "r²SCAN puts the filled 5f levels of neptunium too high and the empty ones too low, so the real gap may be much wider than r²SCAN's.", "With spin–orbit coupling a gap in r²SCAN+rVV10 is usually too narrow, so it needn't be nearer the real one than the gap without.", "r²SCAN+rVV10 can choose the wrong magnetic order, or give one to a crystal that really has none."], "caution": "The crystal's structure or ground state is in some doubt; see the notes after the results.", "values": {"refractive_index_at_long_wavelengths": 2.7, "electronic_permittivity": 7.29, "refractive_index_at_589_nm": 2.79, "refractive_index_at_589_nm_by_polarisation": {"at 48° from c": 2.45, "at 34° from a": 2.81, "along b": 3.52}, "birefringence_at_long_wavelengths": 0.3, "birefringence_at_589_nm": 1.07, "abbe_number": null, "onset_of_direct_absorption_at_1_per_μm_eV": 1.84, "onset_above_band_gap_eV": 0.33, "onset_of_direct_absorption_at_10_per_μm_eV": 1.91, "direct_absorption_at_589_nm_per_μm": 19, "efficiency_of_an_ideal_solar_cell_0.5_μm_thick_by_direct_absorption_percent": 20.8}, "structure": {"cell": {"a": 9.022, "b": 4.22, "c": 9.531, "beta": 104.17}, "sites": [["Tl", "2e", 0.1948, 0.25, 0.2197], ["Mn", "2e", 0.0778, 0.25, 0.6008], ["Np", "2e", 0.6689, 0.25, 0.1477], ["Se", "2e", 0.1101, 0.25, 0.868], ["Se", "2e", 0.5502, 0.25, 0.8358], ["Se", "2e", 0.7998, 0.25, 0.4715]], "relaxed_in": "r²SCAN+rVV10", "starting_structure": "a calculated one from the Alexandria database"}, "ground_state": {"method": "r²SCAN+rVV10", "program": "dft", "energy_above_hull_meV_per_atom": 33, "magnetic_order": "antiferromagnetic"}, "notes_on_the_results": {"notes": ["Every transition is moved up by 0.67 eV, which makes the least direct gap 1.77 eV, as in HSE06. The band gap in HSE06 is 1.51 eV, and without phonons nothing is absorbed between the two.", "The transition across r²SCAN+rVV10's least direct gap is weak: its Kane energy 2|p|²/m is 0.02 eV, as a mean over polarisations. The first transition at that point whose mean Kane energy is 1 eV or more lies 1.94 eV higher.", "The polarisations' onsets lie close together: their spread, from where one reaches 1 per μm to where all do, is 0.07 eV.", "Up to 9 eV, the mean ε₂, smoothed by 0.1 eV, has peaks of 5.2 at 2.0 eV and 9.6 at 5.2 eV.", "Light of 589 nm lies above the direct gap, so the index there is the real part of a complex one, which we haven't tested and which can change fast with the wavelength. The mean index doesn't rise from 656 nm to 486, where it is 3.68 and 2.59, so it has no Abbe number.", "Sunlight (AM1.5G) offers 28.5 mA/cm² above the band gap of 1.51 eV, of which a film 500 nm thick on a mirror, with no reflection at its front, absorbs 18.8 by direct transitions. With only the radiative loss of a perfect absorber with that gap, a film's efficiency would be 20.8%.", "The remaining notes are on the crystal's structure and ground state.", "The ground state's band edges weren't searched for again with spin–orbit coupling, so its gap with that may be too wide."]}, "run_times": {"this_property": ["HSE06 single point with band energies, with its SCF unconverged (24 atoms, 15 k-points, bands at 8 k-points, spin-polarised): 5.6 min on 32 vCPUs (Intel Xeon).", "HSE06 single point with band energies, 2 runs (24 atoms, 15 k-points, bands at 8 k-points, spin-polarised): 25 to 56 min each on 32 vCPUs (Intel Xeon).", "PBEsol+U single point, 2 runs (24 atoms, 6 k-points, spin-polarised): 86 s to 4.8 min each on 4 vCPUs (Intel Xeon).", "PBEsol+U search for the lowest filling of the orbitals (24 atoms, 6 k-points, spin-polarised, light settings): 3.9 min on 16 vCPUs (Intel Xeon).", "r²SCAN+rVV10 single point with independent-particle optics, 2 runs (24 atoms, 60 k-points, spin-polarised): 2.9 min (1 k-point for the optics, 106 empty bands) and 39 min (192 empty bands, k·p interpolation between the k-points) on 16 vCPUs.", "Together these used 59 vCPU-hours."]}}